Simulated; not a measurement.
{"formula": "La5Ni2Al3", "space_group": "Cmcm", "property": "orbital make-up of the electronic states", "method": {"name": "r²SCAN, with Löwdin's projections of the states", "program": "our DFT code", "known_error": "In our tests on 61 crystals, our DFT code and VASP agreed within 0.05 eV on a centre and 1 point on a share nine times in ten, but another choice of orbitals often changes a share by 10 to 60% of itself, and typically moves a centre by 0.1 eV, or by 0.3 for an early metal's d and 0.7 for a metal's p."}, "notes": ["Our DFT code projects the states on free atoms' orbitals, made orthogonal by Löwdin's method, and our own script averages over energy, so counts and shares are approximate.", "A shell's centre is the mean energy of the middle 80% of its filled states, over all its element's atoms, and its marks are the means around their 10% and 90% points. Its count includes its share of the bonds, so a formally empty shell has one too.", "Energies are from the Fermi level, and states are counted down to −12 eV, or −17 for La 5d and Al 3p. A shell may have gaps between its marks, so its centre is a mean and needn't be a level. Weight in a distant band can pull a mark far out, and the centre too.", "Densities of states are of both spins, and are converged to about 5%, except beside narrow peaks and in dips. Those at the Fermi level are averaged over about 0.1 eV, so beside a steep edge they take in its tail.", "The rest of the states lies in shells that aren't named, such as most elements' outer s, or in no orbital, as between the atoms. Most metals' empty p shells aren't projected on, so their neighbours' counts and shares take in part of that weight.", "The d shell of La is wide enough to take in part of the neighbours' states, so its weight in the filled states and at the Fermi level can be too high.", "The f shell of La is empty in the free atom, so its count is mixed in from other states, and its weight in the filled states and at the Fermi level depends much on the projection."], "values": {"filled_shells": {"La 5d": {"electrons_per_atom": 2.3, "centre_eV": -1.57, "lower_mark_eV": -4.4, "upper_mark_eV": -0.2}, "La 4f": {"electrons_per_atom": 0.2, "centre_eV": -1.15, "lower_mark_eV": -3.1, "upper_mark_eV": -0.1}, "Ni 3d": {"electrons_per_atom": 8.9, "centre_eV": -2.05, "lower_mark_eV": -2.8, "upper_mark_eV": -1.2}, "Al 3p": {"electrons_per_atom": 2.2, "centre_eV": -1.64, "lower_mark_eV": -3.4, "upper_mark_eV": -0.3}}, "states_at_the_fermi_level_per_eV_per_atom": 0.84, "mean_states_per_eV_per_atom_in_ranges_from_the_fermi_level": {"−1.5 to 0 eV": 0.9, "−0.3 to 0 eV": 0.97, "0 to 0.3 eV": 0.68, "0 to 1.5 eV": 0.95}, "shares_at_the_fermi_level_percent": {"La 5d": 56, "Al 3p": 18, "Ni 3d": 11, "La 4f": 6, "the rest": 9}, "states_at_the_fermi_level_per_eV_per_atom_of_its_element": {"La 5d": 0.95, "La 4f": 0.1, "Ni 3d": 0.46, "Al 3p": 0.51}}, "structure": {"cell": {"a": 14.283, "b": 6.885, "c": 10.439}, "sites": [["La", "4c", 0, 0.1051, 0.25], ["La", "8e", 0.3751, 0, 0], ["La", "8g", 0.2168, 0.7552, 0.25], ["Ni", "8f", 0, 0.1699, 0.5606], ["Al", "4c", 0, 0.6209, 0.25], ["Al", "8e", 0.1459, 0, 0]], "relaxed_in": "r²SCAN", "starting_structure": "a calculated one from the Materials Project"}, "ground_state": {"method": "r²SCAN", "program": "our DFT code", "energy_above_hull_meV_per_atom": 3, "magnetic_order": "none"}, "notes_on_the_results": {"notes": ["Within 1.5 eV of the Fermi level the density of states, per eV and atom and averaged over about 0.1 eV, is highest (1.16) at +0.95 eV. Within 1.5 eV of the Fermi level it is lowest (0.65) at +0.15 eV."]}, "run_times": {"this_property": ["Our DFT code, r²SCAN single point with density of states (20 atoms, 144 k-points, 847-point k-mesh for the density of states): 73 s on 16 vCPUs (AMD EPYC)."]}}